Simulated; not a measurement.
{"formula": "La2Nb2O5Se2", "space_group": "I4/mmm", "property": "magnetic ordering temperature, exchange couplings and magnons", "method": {"name": "r²SCAN linear response, with a classical Monte Carlo", "program": "The DFT code and UppASD 6.0.2"}, "notes": ["These values belong to the calculated collinear order, which may well not be the real one, and another order would have others.", "The spins are turned slightly, with all the electrons free to relax, and the energy is mapped on E = −Σ J e·e over pairs of unit vectors, so a positive J favours parallel spins.", "The model leaves out anisotropy, which can hold a collinear order against a small gain.", "The Curie–Weiss temperature is much rougher than an ordering temperature, and can have the wrong sign where couplings compete.", "A coupling's neighbours are the number of such pairs that an atom of its first site has, on average.", "The remaining notes are on the crystal's structure and ground state.", "Without a U, r²SCAN can turn an insulating oxide or halide with moments into a metal.", "r²SCAN can give a metal moments that are too large, or that the real one lacks, and can choose the wrong order."], "caution": "Some of these results are doubtful; see the notes after them.", "structure": {"cell": {"a": 4.095, "c": 23.597}, "sites": [["La", "4e", 0, 0, 0.3416], ["Nb", "4e", 0, 0, 0.0799], ["O", "2a", 0, 0, 0], ["O", "8g", 0, 0.5, 0.0922], ["Se", "4e", 0, 0, 0.2013]], "relaxed_in": "r²SCAN", "starting_structure": "a calculated one from the Alexandria database"}, "values": {"curie_temperature_K": null, "mean_field_temperature_K": null, "curie_weiss_temperature_K": 387, "model_keeps_the_order": false, "magnon_bandwidth_meV": null, "mean_spins_with_what_they_induce_μB": {"Nb": 0.72}, "chief_couplings": [{"pair": "Nb–Nb", "distance_Å": 3.77, "neighbours": 1, "J_meV": 76.7}, {"pair": "Nb–Nb", "distance_Å": 4.1, "neighbours": 4, "J_meV": 8.3}, {"pair": "Nb–Nb", "distance_Å": 5.57, "neighbours": 4, "J_meV": 1.8}, {"pair": "Nb–Nb", "distance_Å": 5.79, "neighbours": 4, "J_meV": -9.4}, {"pair": "Nb–Nb", "distance_Å": 6.91, "neighbours": 4, "J_meV": 4.0}, {"pair": "Nb–Nb", "distance_Å": 9.16, "neighbours": 8, "J_meV": 1.4}, {"pair": "Nb–Nb", "distance_Å": 12.15, "neighbours": 8, "J_meV": -0.01}]}, "ground_state": {"method": "r²SCAN", "program": "dft", "energy_above_hull_meV_per_atom": 94, "magnetic_order": "ferromagnetic", "kind_of_order_is_decided_in_this_method": false}, "notes_on_the_results": {"notes": ["An oxide or a halide without a gap is often a false metal, whose couplings can be far from the real crystal's.", "In this calculation it is a metal.", "All of one atom's couplings add up to: Nb +99.9 meV. The model fades them out between 12 and 24 Å, and each sum is of the faded ones, though the chief couplings are given whole.", "Cooled in UppASD, the model ends in a spiral or canted state, 1.4 meV per spin below this order. That gain is 2.8% of the cooled state's energy. In that state the Nb–Nb pairs at 4.10 Å that are parallel in this order have a mean cosine of 0.00, and the Nb–Nb pairs at 5.79 Å that are parallel in this order have a mean cosine of −1.00.", "In a classical Monte Carlo (UppASD) the cooled state orders at 72 K, against 398 K in mean field. Since that state isn't the collinear order that was calculated, neither of its temperatures is given as a value. Couplings from small turns may not hold so far from the calculated order, so they suggest only that turning some spins would lower it. In one direction its order has next to no stiffness, since its layers or chains are hardly coupled or since couplings cancel, and a lone layer or chain of such spins never quite orders. So the Monte Carlo's figure is only an estimate: the temperature at which the order spreads across the finite sample that was simulated, or across one of its layers. Whether and where the real crystal orders would depend on its anisotropy and on quantum fluctuations, which are left out.", "The response is on a k-mesh of 576 points, with a smearing of 0.1 eV.", "A metal's distant couplings converge slowly. In our test on 142 metals of up to 16 atoms, by the force theorem, a k-mesh 1.5 times as fine, with the couplings faded out by 36 Å, changed the mean-field temperature by a median 1%. It changed those stiffnesses and magnon speeds that we would give as values by a median 3%, and one in ten by over 14%, and it reversed the order's stability against small turns in 9 of the metals.", "The remaining notes are on the crystal's structure and ground state.", "The magnetic order is undecided, since the lowest states are too close to rank with confidence."]}, "run_times": {"this_property": ["r²SCAN single point (11 atoms, 100 k-points, spin-polarised, light settings): 14 s on 4 vCPUs (Intel Xeon).", "r²SCAN single point with exchange couplings (11 atoms, 576 k-points, spin-polarised): 9.8 min on 8 vCPUs (Intel Xeon).", "UppASD, classical Heisenberg Monte Carlo temperature scan with the model's ground state (2 spins and 572 couplings per cell, supercells of some thousands of spins): 6.5 min on 2 vCPUs (AMD EPYC).", "UppASD, classical Heisenberg Monte Carlo temperature scan with the model's ground state, repeated with runs 16 times as long (2 spins and 572 couplings per cell, supercells of some thousands of spins): 9.8 min on 16 vCPUs (AMD EPYC).", "Together these used 4.2 vCPU-hours."]}}